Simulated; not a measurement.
{"formula": "MgS", "space_group": "Fm-3m", "property": "an error bar on a formation energy", "method": {"name": "BEEF-vdW's ensemble, starting from the crystal as relaxed in r²SCAN", "program": "VASP 6.6.1", "settings": {"compare": "elements"}, "run_in": "BEEF-vdW", "as_run": ["Energies in BEEF-vdW, by VASP. Each spread is one standard deviation over its ensemble of functionals, with the structures and densities held.", "The crystal was relaxed again in BEEF-vdW, and its volume grew by 2.4%."], "by_quantity": ["formation energy: BEEF-vdW, with its ensemble's spread"], "in_general": "The crystal, its elements and competing phases are relaxed in BEEF-vdW, a trained functional with an ensemble of variants (Wellendorff et al., 2012). Of our 124 nonmagnetic compounds, 65% had a measured enthalpy within one spread. BEEF-vdW's formation enthalpies were 0.18 eV per atom too shallow for insulators, 0.12 for carbides, nitrides and borides, and about right for intermetallics. The spread misses errors that all variants share, as in NiO. VASP gives the energies, their parts, forces and stresses, and ASE makes the ensemble's members from the parts. Our own scripts step the structures to their minima, take differences between phases, and work out the members' spread and shares."}, "notes": ["Energies in BEEF-vdW, by VASP. Each spread is one standard deviation over its ensemble of functionals, with the structures and densities held.", "It wasn't set against any competing phase."], "structure": {"cell": {"a": 5.204}, "sites": [["Mg", "4a", 0, 0, 0], ["S", "4b", 0.5, 0.5, 0.5]], "relaxed_in": "r²SCAN", "starting_structure": "a measured one from the Crystallography Open Database"}, "values": {"formation_energy_in_BEEF-vdW_in_eV_per_atom": -1.484, "spread_of_the_formation_energy_over_BEEF-vdW's_ensemble_in_eV_per_atom": 0.213}, "notes_on_the_results": {"notes": ["The crystal was relaxed again in BEEF-vdW, and its volume grew by 2.4%.", "Formation energy: −1.484 eV per atom, with a spread of 0.213, from hcp Mg (space group P6_3/mmc) and orthorhombic S₈ (space group Fddd)."], "on_the_method": {"uncertainty_of_the_calculation": {"formation energy": "0.21 eV per atom"}}}, "run_times": {"this_calculation": ["VASP, BEEF-vdW single point, 2 runs (2 atoms): 8 s (8×8×8 k-mesh) and 9 s (5×5×5 k-mesh, light settings) on 16 vCPUs (AMD EPYC).", "The learned potential PET-OMat, finite-difference Hessian to precondition DFT's relaxation (2 atoms): 6 s on 4 vCPUs (AMD EPYC).", "VASP, BEEF-vdW relaxation (2 atoms, 5×5×5 k-mesh, 3 steps): 15 s on 16 vCPUs (AMD EPYC).", "VASP, BEEF-vdW single point with its error ensemble, 2 runs (2 atoms): 7 s (8×8×8 k-mesh) and 26 s (3,179 k-points) on 16 vCPUs (AMD EPYC).", "VASP, BEEF-vdW single point with its error ensemble (32 atoms, 32 k-points): 2.8 min on 32 vCPUs (AMD EPYC).", "Together these used 1.8 vCPU-hours."]}}